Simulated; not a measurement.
{"formula": "C10H8CdCl2N2", "space_group": "C2/c", "property": "band gap", "method": {"name": "HSE06, without phonons or spin–orbit coupling, but for the values that name the coupling", "program": "dft", "known_error": "In our tests on 150 semiconductors to which it gave 1 to 4 eV, HSE06 missed the measured gap by 0.3 eV on average, and was up to about 1 eV too narrow in ionic ones."}, "notes": ["HSE06's band edges were sought on its k-mesh, at points where the ground state's bands lie at or near their edges, and where its own levels pointed to a narrower gap. So a place that symmetry doesn't fix is usually taken from those bands, and is only rough.", "Coordinates of k are in the reciprocal axes of the conventional cell."], "structure": {"cell": {"a": 16.997, "b": 9.243, "c": 7.008, "beta": 108.8}, "sites": [["N", "8f", 0.0759, 0.1992, 0.393], ["H", "8f", 0.06, 0.1622, 0.8339], ["H", "8f", 0.1754, 0.3131, 0.5744], ["H", "8f", 0.2023, 0.1497, 0.0667], ["H", "8f", 0.2355, 0.4075, 0.3079], ["Cd", "4e", 0, 0.4075, 0.25], ["C", "8f", 0.0426, 0.0701, 0.3233], ["C", "8f", 0.0868, 0.0577, 0.8868], ["C", "8f", 0.1531, 0.2054, 0.5221], ["C", "8f", 0.1674, 0.0506, 0.0187], ["C", "8f", 0.2019, 0.0832, 0.5873], ["Cl", "8f", 0.0968, 0.4194, 0.0073]], "relaxed_in": "r²SCAN+rVV10", "starting_structure": "a measured one from the Crystallography Open Database"}, "values": {"band_gap_eV": 3.74, "gap_type": "indirect", "valence_top_at": "near k = (0.16, 0, −0.31)", "conduction_bottom_at": "zone-boundary point k = (1, 0, 0)", "least_direct_gap_eV": 3.83, "least_direct_gap_at": "Γ", "band_gap_with_spin_orbit_eV": 3.74}, "ground_state": {"method": "r²SCAN+rVV10", "program": "dft", "energy_above_hull_meV_per_atom": 192, "band_gap_eV": 3.05, "magnetic_order": "none"}, "notes_on_the_results": {"notes": ["Spin–orbit coupling doesn't change the gap in r²SCAN on this structure, and so is taken not to change HSE06's."]}, "run_times": {"this_property": ["HSE06 single point with band energies (46 atoms, 12 k-points, bands at 5 k-points): 29 s on 16 vCPUs (AMD EPYC).", "r²SCAN single point, 2 runs (46 atoms): 8 s (24 k-points) and 12 s (80 k-points) on 16 vCPUs (AMD EPYC).", "r²SCAN single point with band energies, 3 runs (46 atoms, 24 k-points): from 8 s (bands at 11 k-points) to 18 s (bands at 64 k-points) on 16 vCPUs (AMD EPYC), summing to 38 s.", "r²SCAN+SOC single point with band energies (46 atoms, 24 k-points, with a search for the band edges over many further k-points): 26 s on 16 vCPUs (AMD EPYC).", "Together these used 30 vCPU-minutes.", "Of these, the runs added for a study of the band edges with spin–orbit coupling (methods run: r²SCAN, r²SCAN+SOC) used 22 vCPU-minutes.", "A calculation may also rest on runs that weren't added for it."]}}